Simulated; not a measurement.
{"material": "amorphous Si₆₅N₂₄H₁₁ at 2.355 g/cm³", "family": "covalent amorphous films", "design": {"base": "Si", "second": "N", "second_percent": 24, "third": "H", "third_percent": 11, "fourth": null, "fourth_percent": 0, "packing": 94}, "nominal_atomic_percent": {"H": 11.0, "N": 24.0, "Si": 65.0}, "method": "One cell of this glass, which learned potentials quenched from the melt and DFT then relaxed. One cell's values scatter about the glass's. Springs hindered gas molecules from forming while it was hot, and where there is Si they also hinder any O from bonding to C or H. The density is an input. So fast a quench leaves far more dangling bonds than a real film has, and the composition may really crystallise or unmix. VASP then calculated the cells in r²SCAN+rVV10 at one k-point, without spin. A cell counts as relaxed if no force is over 0.15 eV/Å. A learned potential proposes how the ions follow a strain or a field, and directions in which it slides are pinned. That can leave one cell's modulus a fifth too high. The moduli are Voigt's averages, an upper bound. Neighbours are counted within 0.4 Å of the sum of their covalent radii but not across four-membered rings, and their means are over the atoms other than hydrogen. The mean bond length averages each kind of bond's median, and leaves out bonds to hydrogen. The formation energy is from the elements' crystals and molecules, whose runs had their own cutoff and k-meshes, with no correction. The electrons' responses are plain r²SCAN's. The spectrum is of independent electrons on a finer mesh, with the empty bands raised by HSE06's shift. The index is at 633 nm, from ε∞ in a finite field, with that spectrum's dispersion. A defect's absorption can pull a cell's index below √ε∞.", "check_against_measurements": {"summary": "Against measurements on deposited films, at their measured densities, this method's mean error, and its root-mean-square error in a change, were: Young's modulus 15% high and 31% (9 cases, and 4 with no value); index 31% high and 76% (10 cases, and 7 with no value); dielectric constant κ 4% low and 23% (13 cases, and 1 with no value). Over amorphous materials of all sorts, they were 1% high and 2% for 50 bond lengths, and 1% high and 13% for 53 coordination numbers. The index did no better than predicting no change. No formation energy or thermal conductivity was compared.", "properties": {"Young's modulus": {"bar": "missed, with an error in a change of 31%, against a bar of 22% and 143% for predicting no change", "least_change_taken_as_resolved": "37%"}, "dielectric constant κ": {"bar": "missed, with an error in a change of 23%, against a bar of 15% and 40% for predicting no change", "least_change_taken_as_resolved": "27%"}, "mean bond length": {"bar": "missed, with an error in a change of 2.7% among films, against a bar of 2% and 22% for predicting no change", "least_change_taken_as_resolved": "4%"}, "mean coordination number": {"bar": "missed, with an error in a change of 13% (15% among films), against a bar of 10% and 69% for predicting no change", "least_change_taken_as_resolved": "17%"}}, "failed": {"refractive index": "an error in a change of 76%, against a bar of 3.5% and 18% for predicting no change"}}, "atoms_in_the_cell": {"H": 12, "N": 26, "Si": 71}, "density_g_per_cm3": 2.355, "youngs_modulus_gpa": 115.992, "mean_coordination": 3.732, "mean_bond_length_angstrom": 2.088, "formation_energy_ev_per_atom": -0.239, "pressure_gpa": -0.323, "bulk_modulus_gpa": 72.834, "shear_modulus_gpa": 46.977, "hse06_gap_between_levels_at_gamma_ev": 0.178, "failures": ["It gave no response to a field. Its gap in r²SCAN is under 0.25 eV, which is too narrow for a finite field."], "structure_from_the_learned_potential": {"cubic_cell_side_angstrom": 11.867, "positions_angstrom": {"H": [[1.345, 7.367, 8.405], [0.143, 1.888, 2.744], [4.94, 7.684, 10.68], [0.87, 5.58, 2.155], [10.537, 4.816, 2.624], [4.814, 0.481, 0.355], [2.027, 2.627, 1.707], [3.474, 6.041, 2.99], [4.317, 10.815, 10.463], [2.399, 8.017, 10.468], [4.53, 10.129, 4.967], [4.755, 8.154, 5.924]], "N": [[1.372, 10.166, 5.033], [1.405, 11.402, 2.46], [7.539, 11.442, 3.319], [8.636, 9.787, 11.453], [0.211, 5.74, 11.466], [11.849, 9.091, 2.754], [3.938, 7.784, 8.342], [5.994, 8.957, 3.048], [8.938, 9.332, 2.495], [10.413, 11.627, 2.475], [11.658, 2.884, 0.193], [2.9, 5.496, 0.548], [0.503, 10.174, 0.115], [10.496, 7.975, 0.495], [11.433, 3.862, 9.426], [3.031, 9.073, 3.065], [3.215, 10.218, 0.664], [1.957, 3.448, 10.991], [1.848, 0.771, 11.75], [10.411, 10.272, 4.839], [4.771, 11.382, 2.742], [4.49, 7.621, 1.18], [7.481, 7.573, 1.051], [1.571, 7.828, 0.973], [5.978, 9.948, 0.529], [2.771, 5.574, 9.535]], "Si": [[0.361, 4.087, 10.904], [0.434, 3.772, 7.926], [5.994, 8.439, 1.383], [8.893, 5.799, 9.774], [4.128, 5.946, 1.66], [1.766, 11.18, 0.778], [1.448, 2.353, 0.386], [5.039, 4.912, 5.165], [1.356, 6.121, 0.87], [6.243, 4.569, 7.209], [10.886, 2.162, 6.649], [11.213, 7.292, 3.848], [9.725, 10.2, 10.108], [3.908, 11.818, 9.444], [5.046, 10.873, 7.594], [7.166, 0.752, 10.571], [5.222, 1.887, 9.891], [10.385, 10.025, 3.159], [6.988, 10.368, 11.063], [7.638, 6.613, 6.261], [10.097, 8.675, 5.539], [1.668, 0.481, 9.975], [3.19, 4.652, 10.949], [0.381, 9.692, 8.137], [0.113, 8.747, 0.998], [10.16, 8.712, 7.994], [1.678, 8.966, 6.285], [9.599, 4.941, 1.458], [6.526, 9.55, 8.936], [6.011, 0.479, 3.534], [3.19, 3.47, 4.514], [1.554, 9.913, 3.38], [0.062, 0.467, 3.108], [9.576, 6.472, 7.637], [6.531, 5.445, 9.429], [0.167, 10.559, 10.312], [5.577, 0.758, 5.949], [9.918, 3.015, 0.166], [3.078, 8.612, 1.36], [11.219, 5.281, 6.363], [5.41, 7.547, 9.277], [9.7, 3.627, 9.731], [10.427, 6.334, 11.696], [1.004, 6.82, 5.471], [11.691, 0.023, 7.325], [7.236, 2.541, 6.463], [2.844, 5.411, 5.845], [1.539, 1.531, 7.743], [7.59, 5.981, 1.895], [2.569, 7.245, 9.233], [4.543, 9.839, 3.541], [8.269, 10.101, 7.58], [11.848, 11.245, 5.195], [8.775, 0.16, 2.272], [8.896, 8.641, 0.881], [7.768, 8.875, 5.665], [9.018, 2.182, 7.995], [8.116, 1.658, 0.716], [7.507, 9.682, 3.524], [8.723, 0.109, 8.936], [7.168, 5.581, 4.225], [4.509, 3.122, 8.013], [8.147, 3.422, 4.413], [2.701, 4.605, 8.072], [5.907, 4.448, 1.376], [3.533, 1.943, 6.286], [4.71, 11.054, 1.02], [3.93, 8.843, 6.959], [5.412, 3.98, 10.984], [6.828, 2.557, 2.543], [10.573, 3.586, 4.74]]}}, "structure_relaxed_by_dft": {"cubic_cell_side_angstrom": 11.867, "positions_angstrom": {"H": [[1.304, 7.384, 8.401], [0.187, 1.913, 2.749], [4.97, 7.68, 10.702], [0.855, 5.573, 2.171], [10.545, 4.781, 2.571], [4.823, 0.49, 0.342], [2.07, 2.62, 1.71], [3.445, 6.04, 3.002], [4.244, 10.716, 10.41], [2.347, 8.029, 10.49], [4.463, 10.139, 4.99], [4.822, 8.216, 5.972]], "N": [[1.384, 10.186, 5.021], [1.406, 11.406, 2.439], [7.484, 11.431, 3.364], [8.588, 9.77, 11.427], [0.191, 5.742, 11.476], [11.861, 9.096, 2.738], [3.908, 7.835, 8.381], [5.946, 8.963, 3.071], [8.898, 9.632, 2.375], [10.435, 11.654, 2.467], [11.655, 2.876, 0.21], [2.895, 5.503, 0.545], [0.495, 10.177, 0.094], [10.471, 7.973, 0.516], [11.4, 3.86, 9.449], [3.011, 9.068, 3.041], [3.209, 10.217, 0.652], [1.946, 3.46, 10.997], [1.828, 0.779, 11.727], [10.441, 10.277, 4.839], [4.749, 11.383, 2.744], [4.492, 7.604, 1.195], [7.5, 7.595, 1.146], [1.558, 7.826, 0.962], [5.965, 9.94, 0.53], [2.764, 5.595, 9.535]], "Si": [[0.342, 4.085, 10.915], [0.411, 3.822, 7.952], [5.982, 8.443, 1.413], [8.876, 5.769, 9.779], [4.117, 5.927, 1.68], [1.762, 11.184, 0.76], [1.453, 2.36, 0.397], [5.034, 4.947, 5.186], [1.342, 6.113, 0.885], [6.202, 4.517, 7.215], [10.895, 2.22, 6.677], [11.254, 7.301, 3.785], [9.703, 10.084, 10.067], [3.882, 11.805, 9.457], [5.017, 10.892, 7.591], [7.142, 0.731, 10.54], [5.179, 1.881, 9.923], [10.45, 10.07, 3.163], [6.947, 10.353, 11.029], [7.681, 6.545, 6.241], [10.197, 8.67, 5.539], [1.639, 0.496, 9.945], [3.179, 4.664, 10.944], [0.365, 9.726, 8.113], [0.106, 8.753, 0.975], [10.173, 8.692, 7.97], [1.681, 8.99, 6.286], [9.58, 4.893, 1.435], [6.52, 9.542, 8.891], [5.985, 0.496, 3.546], [3.218, 3.488, 4.514], [1.557, 9.927, 3.368], [0.063, 0.489, 3.075], [9.596, 6.437, 7.657], [6.508, 5.428, 9.407], [0.133, 10.578, 10.288], [5.562, 0.756, 5.957], [9.908, 2.929, 0.193], [3.073, 8.607, 1.339], [11.205, 5.258, 6.345], [5.398, 7.542, 9.279], [9.666, 3.591, 9.757], [10.398, 6.319, 11.692], [0.966, 6.853, 5.486], [11.773, 0.08, 7.318], [7.245, 2.519, 6.458], [2.829, 5.443, 5.83], [1.62, 1.576, 7.747], [7.607, 5.958, 1.926], [2.529, 7.268, 9.244], [4.496, 9.847, 3.556], [8.296, 10.048, 7.537], [0.001, 11.282, 5.188], [8.734, 11.619, 2.157], [8.876, 8.664, 0.848], [7.86, 8.761, 5.622], [9.007, 2.147, 8.025], [8.136, 1.474, 0.713], [7.441, 9.696, 3.586], [8.742, 0.048, 8.915], [7.198, 5.495, 4.234], [4.478, 3.122, 8.048], [8.239, 3.35, 4.414], [2.679, 4.626, 8.065], [5.914, 4.43, 1.387], [3.559, 1.975, 6.294], [4.701, 11.062, 1.025], [3.924, 8.861, 6.974], [5.396, 3.972, 11.001], [6.882, 2.511, 2.527], [10.7, 3.533, 4.658]]}}, "run_times": ["melt and quenches on learned NEPs in LAMMPS, and an anneal on PET-MAD-S 1.6, 6 runs (108 to 109 atoms): 5,968 to 6,188 s each on 4 vCPUs (AMD EPYC).", "r²SCAN+rVV10 relaxation in VASP, 6 runs (108 to 109 atoms): 316 to 1,201 s each on 16 vCPUs (AMD EPYC, Intel Xeon).", "r²SCAN response to a field in VASP, with no result, 3 runs: 60 to 137 s each on 16 vCPUs (AMD EPYC, Intel Xeon).", "r²SCAN+rVV10 elastic constants in VASP, 6 runs (108 to 109 atoms): 808 to 2,076 s each on 16 vCPUs (AMD EPYC, Intel Xeon).", "HSE06 levels in VASP, 4 runs (108 to 109 atoms): 119 to 816 s each on 16 vCPUs (AMD EPYC, Intel Xeon).", "r²SCAN optical spectrum in VASP, 4 runs (108 to 109 atoms): 570 to 617 s each on 16 vCPUs (AMD EPYC, Intel Xeon).", "r²SCAN response to a field in VASP (109 atoms): 3,581 s on 16 vCPUs (AMD EPYC).", "r²SCAN+rVV10 force constants in VASP (109 atoms): 905 s on 16 vCPUs (AMD EPYC)."]}